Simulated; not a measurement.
{"material": "I4/mmm Pt₂Si(100) on Fm-3m TiC(100)", "family": "joints between two conductors", "design": {"substrate": "TiC", "film": "Pt2Si", "fit": 1}, "method": "One abrupt interface between two stoichiometric slabs in vacuum, at 0 K, with the film strained to the substrate. Indices are on the axes of each space group's standard setting. Each crystal was relaxed beforehand in r²SCAN+rVV10 in VASP. The learned potential PET-MAD ranked its faces and endings, and with D3 chose the arrangement, and but for magnetic metals and some other magnets set the film's thinning and inner displacements and each slab's far face, which DFT holds as they are. r²SCAN+rVV10 in our DFT code (PAW, 480 eV, dipole correction) relaxed up to 6 Å on each side of the interface, and the same atoms of each slab alone, for up to three pairs of endings. The values are those of the pair with the highest work of separation less the cost of its two cuts, which is the potential's less what the bare slabs gain in DFT.", "check_against_measurements": {"summary": "The works were compared with published values for 30 pairs. The 6 pairs of solid elements, whose values rest on estimated surface energies, were 0.27 J/m² off (root mean square), but the 24 of a metal on a carbide, nitride or boride, mostly measured as liquid drops and then raised by 28% (the median by which the solid metals' calculated surface energies exceed their liquids' measured surface tensions), were 1.3 J/m² too high on average, and their differences hardly beat predicting none (1.15 against 1.26 J/m²). The work functions of 41 faces, nearly all of elements, were 0.31 eV off, and 0.11 eV too low on average. Works between other compounds, and the distance, are unchecked. About a fifth of the library was added after this comparison: most of its magnets, ordered alloys and semimetals, every crystal of over 24 atoms, and those with Pr, Nd or a noble gas.", "properties": {"work of separation": {"bar": "missed, with an error in a change of 1.18 J/m², against a bar of 0.45 and 1.44 for predicting no change", "least_change_taken_as_resolved": "1.45 J/m²"}, "contact potential": {"bar": "missed, with an error in a change of 0.41 eV, against a bar of 0.30 and 0.82 for predicting no change", "least_change_taken_as_resolved": "0.45 eV"}}}, "warnings": ["Nothing tests how far the two crystals would react in time, or whether this interface could be grown. Other faces, endings or oxygen contents can give very different values."], "caution": "Some of these results are doubtful; see the notes after them.", "substrate": {"formula": "TiC", "space_group": "Fm-3m", "lattice_lengths_A": [4.326, 4.326, 4.326], "face": "(100)", "cells_in_the_ending": 1, "outer_planes_before_relaxing": "TiC, TiC at 2.2 Å", "on_the_relaxed_bare_face": "each element's outermost atom lies at a depth of 0.0 Å for C and 0.1 Å for Ti", "bare_work_function_eV": 4.6}, "film": {"formula": "Pt2Si", "space_group": "I4/mmm", "lattice_lengths_A": [3.938, 3.938, 5.954], "face": "(100)", "cells_in_the_ending": 1, "outer_planes_before_relaxing": "Pt₂Si, Pt₂Si at 2.0 Å", "on_the_relaxed_bare_face": "each element's outermost atom lies at a depth of 0.0 Å for Si and 0.1 Å for Pt", "note": "The lattice lengths are the unstrained crystal's, and the bare levels the strained film's.", "bare_work_function_eV": 5.4}, "fit": "3 cells of Pt₂Si(100) on 8 of TiC(100), with [001] along [011], in 74.9 Å² and 150 atoms; the film is strained by +3.6% and +2.7% in the plane and −4.1% along its normal", "values": {"work_of_separation_J_per_m2": 2.53, "shortest_distance_across_A": 1.85, "contact_potential_eV": 0.8}, "standard_errors": {}, "definitions": {"work_of_separation_J_per_m2": "The energy to part the interface into two relaxed slabs, with the film still strained.", "shortest_distance_across_A": "The shortest distance between an atom of the substrate and one of the film.", "contact_potential_eV": "The film's work function less the substrate's, on the bare faces that join."}, "search": ["the learned potential PET-MAD, with D3's dispersion, relaxed 32 placings, and has a work of separation of 2.73 J/m² for this one", "TiC ends, before relaxing and in one cell of its face, in TiC, TiC at 2.2 Å", "Pt₂Si ends, before relaxing and in one cell of its face, in Pt₂Si, Pt₂Si at 2.0 Å"], "other_endings": [], "bonding": "shortest distance across 1.85 Å (Si–C, the film's atom first); contacts within 1.17 times their covalent radii and 0.7 Å of both atoms' shortest: Si–C 1.3 per nm² at 1.85 Å, Pt–C 8.0 per nm² at 2.06–2.16 Å, Si–Ti 2.7 per nm² at 2.73 Å, Pt–Ti 2.7 per nm² at 2.79 Å", "structure": {"cell_A": [[6.118, 0.0, 0.0], [0.0, 12.236, 0.0], [0.0, 0.0, 35.84]], "symbols": "Ti C Ti C Ti C Ti C Ti C Ti C Ti C Ti C Ti C Ti C Ti C Ti C Ti C Ti C Ti C Ti C Ti C Ti C Ti C Ti C Ti C Ti C Ti C Ti C Ti C Ti C Ti C Ti C Ti C Ti C Ti C Ti C Ti C Ti C Ti C Ti C Ti C Ti C Ti C Ti C Ti C Ti C Ti C Ti C Ti C Ti C Ti C Ti C Pt Pt Si Pt Pt Si Pt Pt Si Pt Pt Si Pt Pt Si Pt Pt Si Pt Pt Si Pt Pt Si Pt Pt Si Pt Pt Si Pt Pt Si Pt Pt Si Pt Pt Si Pt Pt Si Pt Pt Si Pt Pt Si Pt Pt Si Pt Pt Si", "substrate_atoms": 96, "positions_from_the_learned_potential_A": [[1.53, 1.53, 6.78], [6.12, 0.0, 6.68], [6.12, 0.0, 8.87], [1.53, 1.53, 8.85], [1.53, 1.53, 11.01], [6.12, 12.23, 11.01], [0.0, 0.01, 13.18], [1.53, 1.53, 13.2], [1.54, 1.53, 15.37], [0.01, 12.23, 15.38], [0.0, 12.22, 17.45], [1.55, 1.53, 17.51], [1.53, 4.59, 6.78], [6.12, 3.06, 6.68], [6.12, 3.06, 8.87], [1.53, 4.59, 8.85], [1.53, 4.59, 11.01], [6.12, 3.06, 11.01], [0.0, 3.05, 13.18], [1.53, 4.58, 13.19], [1.53, 4.59, 15.32], [0.01, 3.05, 15.38], [0.0, 3.08, 17.45], [1.53, 4.63, 17.54], [1.53, 7.65, 6.78], [6.12, 6.12, 6.68], [6.12, 6.12, 8.87], [1.53, 7.65, 8.85], [1.53, 7.65, 11.01], [6.12, 6.12, 11.01], [0.0, 6.11, 13.15], [1.53, 7.65, 13.14], [1.52, 7.65, 15.25], [0.0, 6.11, 15.31], [6.08, 6.15, 17.36], [1.52, 7.65, 17.36], [1.53, 10.71, 6.78], [6.12, 9.18, 6.68], [6.12, 9.18, 8.87], [1.53, 10.71, 8.85], [1.53, 10.71, 11.01], [6.12, 9.18, 11.01], [0.0, 9.19, 13.15], [1.53, 10.71, 13.19], [1.53, 10.7, 15.32], [0.0, 9.18, 15.31], [6.08, 9.14, 17.36], [1.53, 10.66, 17.54], [4.59, 1.53, 6.78], [3.06, 0.0, 6.68], [3.06, 0.0, 8.87], [4.59, 1.53, 8.85], [4.59, 1.53, 11.01], [3.06, 12.23, 11.01], [3.06, 0.01, 13.18], [4.59, 1.53, 13.2], [4.59, 1.53, 15.36], [3.06, 12.23, 15.39], [3.06, 12.2, 17.48], [4.59, 1.53, 17.53], [4.59, 4.59, 6.78], [3.06, 3.06, 6.68], [3.06, 3.06, 8.87], [4.59, 4.59, 8.85], [4.59, 4.59, 11.01], [3.06, 3.06, 11.01], [3.06, 3.05, 13.18], [4.59, 4.58, 13.17], [4.59, 4.58, 15.32], [3.06, 3.06, 15.39], [3.06, 3.1, 17.48], [4.58, 4.63, 17.44], [4.59, 7.65, 6.78], [3.06, 6.12, 6.68], [3.06, 6.12, 8.87], [4.59, 7.65, 8.85], [4.59, 7.65, 11.01], [3.06, 6.12, 11.01], [3.06, 6.11, 13.15], [4.59, 7.65, 13.15], [4.59, 7.65, 15.25], [3.05, 6.11, 15.3], [3.08, 6.17, 17.34], [4.57, 7.65, 17.41], [4.59, 10.71, 6.78], [3.06, 9.18, 6.68], [3.06, 9.18, 8.87], [4.59, 10.71, 8.85], [4.59, 10.71, 11.01], [3.06, 9.18, 11.01], [3.06, 9.19, 13.15], [4.59, 10.71, 13.17], [4.59, 10.71, 15.32], [3.05, 9.18, 15.3], [3.08, 9.12, 17.34], [4.58, 10.67, 17.44], [1.92, 7.64, 29.09], [4.66, 7.64, 29.09], [3.29, 9.68, 29.16], [4.89, 9.68, 27.27], [1.69, 9.68, 27.27], [0.23, 7.64, 27.4], [1.78, 7.64, 25.41], [4.8, 7.64, 25.42], [3.29, 9.68, 25.42], [4.86, 9.66, 23.52], [1.77, 9.64, 23.48], [0.22, 7.64, 23.46], [1.83, 7.64, 21.49], [4.79, 7.64, 21.56], [3.34, 9.64, 21.49], [4.54, 10.43, 19.49], [1.67, 9.97, 19.6], [1.36, 7.64, 19.2], [1.92, 11.72, 29.09], [4.66, 11.72, 29.09], [3.29, 1.52, 29.16], [4.89, 1.52, 27.27], [1.69, 1.52, 27.27], [0.23, 11.72, 27.4], [1.78, 11.72, 25.41], [4.8, 11.72, 25.42], [3.29, 1.52, 25.42], [4.87, 1.52, 23.62], [1.71, 1.52, 23.58], [0.24, 11.7, 23.57], [1.83, 11.75, 21.72], [4.66, 11.78, 21.82], [3.23, 1.52, 21.65], [4.66, 1.53, 19.63], [1.66, 1.52, 19.61], [0.15, 11.92, 20.13], [1.92, 3.56, 29.09], [4.66, 3.56, 29.09], [3.29, 5.6, 29.16], [4.89, 5.6, 27.27], [1.69, 5.6, 27.27], [0.23, 3.56, 27.4], [1.78, 3.56, 25.41], [4.8, 3.56, 25.42], [3.29, 5.6, 25.42], [4.86, 5.62, 23.52], [1.77, 5.64, 23.48], [0.24, 3.58, 23.57], [1.84, 3.53, 21.72], [4.67, 3.5, 21.82], [3.35, 5.65, 21.5], [4.54, 4.85, 19.49], [1.67, 5.32, 19.6], [0.15, 3.37, 20.13]], "relaxed_positions_A": [[1.53, 1.53, 6.78], [6.12, 0.0, 6.68], [6.12, 0.0, 8.87], [1.53, 1.53, 8.85], [1.53, 1.53, 11.01], [6.12, 12.23, 11.01], [0.0, 0.01, 13.18], [1.53, 1.53, 13.2], [1.54, 1.53, 15.36], [0.01, 12.24, 15.38], [0.01, 12.21, 17.47], [1.55, 1.53, 17.53], [1.53, 4.59, 6.78], [6.12, 3.06, 6.68], [6.12, 3.06, 8.87], [1.53, 4.59, 8.85], [1.53, 4.59, 11.01], [6.12, 3.06, 11.01], [0.0, 3.05, 13.18], [1.53, 4.58, 13.18], [1.54, 4.59, 15.32], [0.01, 3.06, 15.38], [0.01, 3.08, 17.47], [1.54, 4.62, 17.53], [1.53, 7.65, 6.78], [6.12, 6.12, 6.68], [6.12, 6.12, 8.87], [1.53, 7.65, 8.85], [1.53, 7.65, 11.01], [6.12, 6.12, 11.01], [0.0, 6.11, 13.16], [1.53, 7.65, 13.15], [1.52, 7.65, 15.26], [0.0, 6.11, 15.31], [6.09, 6.14, 17.37], [1.55, 7.65, 17.4], [1.53, 10.71, 6.78], [6.12, 9.18, 6.68], [6.12, 9.18, 8.87], [1.53, 10.71, 8.85], [1.53, 10.71, 11.01], [6.12, 9.18, 11.01], [0.0, 9.19, 13.16], [1.53, 10.71, 13.18], [1.54, 10.7, 15.32], [0.0, 9.18, 15.31], [6.09, 9.15, 17.37], [1.54, 10.67, 17.53], [4.59, 1.53, 6.78], [3.06, 0.0, 6.68], [3.06, 0.0, 8.87], [4.59, 1.53, 8.85], [4.59, 1.53, 11.01], [3.06, 12.23, 11.01], [3.06, 0.01, 13.18], [4.59, 1.53, 13.2], [4.59, 1.53, 15.36], [3.06, 12.24, 15.38], [3.07, 12.2, 17.49], [4.6, 1.53, 17.54], [4.59, 4.59, 6.78], [3.06, 3.06, 6.68], [3.06, 3.06, 8.87], [4.59, 4.59, 8.85], [4.59, 4.59, 11.01], [3.06, 3.06, 11.01], [3.06, 3.05, 13.18], [4.59, 4.58, 13.17], [4.59, 4.58, 15.31], [3.06, 3.06, 15.38], [3.07, 3.09, 17.49], [4.59, 4.63, 17.45], [4.59, 7.65, 6.78], [3.06, 6.12, 6.68], [3.06, 6.12, 8.87], [4.59, 7.65, 8.85], [4.59, 7.65, 11.01], [3.06, 6.12, 11.01], [3.06, 6.11, 13.16], [4.59, 7.65, 13.16], [4.6, 7.65, 15.25], [3.06, 6.11, 15.3], [3.08, 6.16, 17.35], [4.58, 7.65, 17.42], [4.59, 10.71, 6.78], [3.06, 9.18, 6.68], [3.06, 9.18, 8.87], [4.59, 10.71, 8.85], [4.59, 10.71, 11.01], [3.06, 9.18, 11.01], [3.06, 9.18, 13.16], [4.59, 10.72, 13.17], [4.59, 10.71, 15.31], [3.06, 9.18, 15.3], [3.08, 9.13, 17.35], [4.59, 10.66, 17.45], [1.89, 7.64, 29.1], [4.62, 7.64, 29.1], [3.25, 9.68, 29.17], [4.85, 9.68, 27.28], [1.65, 9.68, 27.28], [0.2, 7.65, 27.41], [1.75, 7.65, 25.43], [4.76, 7.64, 25.43], [3.25, 9.69, 25.43], [4.81, 9.65, 23.51], [1.74, 9.64, 23.48], [0.18, 7.64, 23.45], [1.8, 7.64, 21.5], [4.77, 7.64, 21.5], [3.31, 9.63, 21.5], [4.56, 10.38, 19.5], [1.66, 10.01, 19.58], [1.27, 7.65, 19.23], [1.89, 11.72, 29.1], [4.62, 11.72, 29.1], [3.25, 1.53, 29.17], [4.85, 1.53, 27.28], [1.65, 1.53, 27.28], [0.2, 11.72, 27.41], [1.75, 11.72, 25.43], [4.76, 11.72, 25.43], [3.25, 1.53, 25.43], [4.84, 1.53, 23.62], [1.68, 1.53, 23.59], [0.2, 11.69, 23.57], [1.82, 11.75, 21.74], [4.63, 11.77, 21.82], [3.21, 1.53, 21.66], [4.65, 1.53, 19.64], [1.64, 1.53, 19.63], [0.13, 11.92, 20.18], [1.89, 3.56, 29.1], [4.62, 3.57, 29.1], [3.25, 5.61, 29.17], [4.85, 5.6, 27.28], [1.65, 5.6, 27.28], [0.2, 3.57, 27.41], [1.75, 3.57, 25.43], [4.76, 3.57, 25.43], [3.25, 5.61, 25.43], [4.81, 5.64, 23.51], [1.74, 5.65, 23.48], [0.2, 3.6, 23.57], [1.82, 3.54, 21.74], [4.63, 3.51, 21.82], [3.31, 5.66, 21.5], [4.56, 4.91, 19.5], [1.66, 5.28, 19.58], [0.13, 3.38, 20.18]], "largest_force_eV_per_A": 0.037}, "notes_on_the_results": {"warnings": ["The crystals have begun to react or mix, and the values include that. These atoms have lost at least half of their shortest bonds to their own crystal, and are bonded to the other: 1 Si of Pt₂Si (from Pt to C)."]}, "run_times": ["structure search with the learned potential PET-MAD and D3 (150 atoms): 194 s on 16 vCPUs (AMD EPYC).", "r²SCAN+rVV10 relaxation of a slab in our DFT code, 3 runs (54 to 150 atoms): 53 to 454 s each on 16 vCPUs (AMD EPYC).", "r²SCAN+rVV10 single point of a slab in our DFT code, 3 runs (54 to 150 atoms): 55 to 408 s each on 16 vCPUs (AMD EPYC, Intel Xeon)."]}